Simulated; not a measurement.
{"formula": "RbIr(PO4)2", "space_group": "R-3", "property": "orbital make-up of the electronic states", "method": {"name": "r²SCAN, with Löwdin's projections of the states", "program": "our DFT code", "known_error": "In our tests on 61 crystals, our DFT code and VASP agreed within 0.05 eV on a centre and 1 point on a share nine times in ten, but another choice of orbitals often changes a share by 10 to 60% of itself, and typically moves a centre by 0.1 eV, or by 0.3 for an early metal's d and 0.7 for a metal's p."}, "notes": ["Our DFT code projects the states on free atoms' orbitals, made orthogonal by Löwdin's method, and our own script averages over energy, so counts and shares are approximate.", "A shell's centre is the mean energy of the middle 80% of its filled states, over all its element's atoms, and its marks are the means around their 10% and 90% points. Its count includes its share of the bonds, so a formally empty shell has one too.", "What a shell has below the lowest energy that is counted, as in the 2s bands of N, O and F, is left out, so its count can be short.", "Energies are from the Fermi level, and states are counted down to −12 eV, or −17 for Rb 4p. A shell may have gaps between its marks, so its centre is a mean and needn't be a level. Weight in a distant band can pull a mark far out, and the centre too.", "Densities of states are of both spins, and are converged to about 5%, except beside narrow peaks and in dips. Those at the Fermi level are averaged over about 0.1 eV, so beside a steep edge they take in its tail.", "The empty d shell of Rb isn't projected on, though those of Ca, Sr and Ba are. So the other atoms' figures take in part of that weight, and can read up to about a fifth higher than they would beside one of those three.", "The rest of the states lies in shells that aren't named, such as most elements' outer s, or in no orbital, as between the atoms. Most metals' empty p shells aren't projected on, so their neighbours' counts and shares take in part of that weight.", "These states are calculated without spin–orbit coupling, which would split Ir 5d and Rb 4p.", "The remaining notes are on the crystal's structure and ground state.", "The ground state's two gaps alone don't show whether spin–orbit coupling has inverted the bands.", "Without a U, r²SCAN can turn an insulating oxide or halide with moments into a metal.", "The magnetic orders were compared without spin–orbit coupling, which is strong on Ir, and can change which is lowest.", "r²SCAN can give a metal moments that are too large, or that the real one lacks, and can choose the wrong order."], "caution": "The crystal's structure or ground state is in some doubt; see the notes after the results.", "values": {"filled_shells": {"Rb 4p": {"electrons_per_atom": 6.0, "centre_eV": -8.62, "lower_mark_eV": -8.7, "upper_mark_eV": -8.4}, "Ir 5d": {"electrons_per_atom": 6.4, "centre_eV": -4.22, "lower_mark_eV": -8.9, "upper_mark_eV": -0.4}, "P 3p": {"electrons_per_atom": 1.1, "centre_eV": -5.9, "lower_mark_eV": -8.8, "upper_mark_eV": -2.4}, "O 2p": {"electrons_per_atom": 5.0, "centre_eV": -3.87, "lower_mark_eV": -8.1, "upper_mark_eV": -1.2}}, "states_at_the_fermi_level_per_eV_per_atom": 0.2, "mean_states_per_eV_per_atom_in_ranges_from_the_fermi_level": {"−1.5 to 0 eV": 0.45, "−0.3 to 0 eV": 0.33, "0 to 0.3 eV": 0.25, "0 to 1.5 eV": 0.11}, "shares_at_the_fermi_level_percent": {"Ir 5d": 51, "O 2p": 45, "P 3p": 1, "the rest": 3}, "states_at_the_fermi_level_per_eV_per_atom_of_its_element": {"Ir 5d": 1.24, "P 3p": 0.015, "O 2p": 0.14}}, "structure": {"cell": {"a": 4.789, "c": 26.158}, "sites": [["Rb", "3a", 0, 0, 0], ["Ir", "3b", 0, 0, 0.5], ["P", "6c", 0, 0, 0.2318], ["O", "6c", 0, 0, 0.2886], ["O", "18f", 0.0158, 0.3781, 0.877]], "relaxed_in": "r²SCAN", "starting_structure": "a calculated one, made by putting other elements into a structure from the Materials Project or the Crystallography Open Database and relaxing it with the learned potential PET-OMat"}, "ground_state": {"method": "r²SCAN", "program": "our DFT code", "energy_above_hull_meV_per_atom": 13, "magnetic_order": "ferromagnetic", "kind_of_order_is_decided_in_this_method": false}, "notes_on_the_results": {"notes": ["Within 1.5 eV of the Fermi level the density of states, per eV and atom and averaged over about 0.1 eV, is highest (1.00) at −1.45 eV. It stays above half of that from −1.68 to −1.07 eV, which reaches beyond those 1.5 eV. Within 1.5 eV of the Fermi level it is lowest (0.000) at the upper end of that range.", "The remaining notes are on the crystal's structure and ground state.", "The magnetic order is undecided, since the lowest states are too close to rank with confidence.", "By the formula's charges, its Ir has four 5d electrons, and in an octahedron spin–orbit coupling usually leaves such an ion with no moment (J = 0). So the real crystal may well have no moments on Ir, and no order of them. In our tests K₂OsBr₆ and Ba₂YIrO₆ kept their moments even with the coupling, though both are really non-magnetic (Warzanowski et al., doi:10.1103/PhysRevB.108.125120, 2023; and Hammerath et al., arXiv:1707.06027, 2017)."]}, "run_times": {"this_property": ["Our DFT code, r²SCAN single point with density of states (12 atoms, 324 k-points, 2,176-point k-mesh for the density of states, spin-polarised): 3.1 min on 16 vCPUs (Intel Xeon)."]}}